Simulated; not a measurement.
{"material": "amorphous Al₈₇Hf₁₃ oxide", "family": "amorphous high-κ oxides", "design": {"base": "Al", "second": "Hf", "second_percent": 13, "third": null, "third_percent": 0, "fourth": null, "fourth_percent": 0, "nitrogen": 0}, "nominal_atomic_percent": {"Al": 33.92, "Hf": 5.07, "O": 61.01}, "method": "One cell of this glass, which learned potentials quenched from the melt and DFT then relaxed. One cell's values scatter about the glass's. Springs kept the hot anions from pairing. So fast a quench leaves more disorder than a real glass has, and the composition may really crystallise or unmix. VASP then calculated the cells in r²SCAN+rVV10 at one k-point, without spin. A cell counts as relaxed if no force is over 0.15 eV/Å. A learned potential proposes how the ions follow a strain or a field, and directions in which it slides are pinned. That can leave one cell's modulus a fifth too high. The moduli are Voigt's averages, an upper bound. Neighbours are counted within 1.32 times the cation's usual distance to its three nearest anions, and their means are over the cations. The mean bond length averages each kind of bond's median. The formation energy is from the elements' crystals and molecules, whose runs had their own cutoff and k-meshes, with no correction. The electrons' responses are plain r²SCAN's. The spectrum is of independent electrons on a finer mesh, with the empty bands raised by HSE06's shift. Tauc's line is fitted where α is 30,000 to 200,000 per cm, and no gap is given where it ends well below the cells' lowest transitions. The index is at 633 nm, from ε∞ in a finite field, with that spectrum's dispersion.", "check_against_measurements": {"summary": "Against measurements on dense films and bulk glasses of oxides and oxynitrides, this method's mean error, and its root-mean-square error in a change, were: density 1% low and 5% (45 cases); Young's modulus 18% low and 21% (29 cases); index 1% high and 3% (34 cases); dielectric constant κ 3% low and 37% (76 cases); Tauc gap 13% low and 23% (31 cases, and 1 with no value). Over amorphous materials of all sorts, they were 1% high and 2% for 50 bond lengths, and 1% high and 13% for 53 coordination numbers. No formation energy or thermal conductivity was compared.", "properties": {"density": {"bar": "met", "least_change_taken_as_resolved": "12%"}, "Young's modulus": {"bar": "missed, with an error in a change of 21% (23% among films), against a bar of 11% and 64% for predicting no change", "least_change_taken_as_resolved": "26%"}, "refractive index": {"bar": "missed, with an error in a change of 4.1% among films, against a bar of 3.5% and 19% for predicting no change", "least_change_taken_as_resolved": "7%"}, "dielectric constant κ": {"bar": "missed, with an error in a change of 37% (45% among films), against a bar of 15% and 90% for predicting no change", "least_change_taken_as_resolved": "57%"}, "Tauc gap": {"bar": "missed, with an error in a change of 23%, against a bar of 9% and 39% for predicting no change", "least_change_taken_as_resolved": "26%"}, "mean bond length": {"bar": "missed, with an error in a change of 2.7% among films, against a bar of 2% and 22% for predicting no change", "least_change_taken_as_resolved": "4%"}, "mean coordination number": {"bar": "missed, with an error in a change of 13% (15% among films), against a bar of 10% and 69% for predicting no change", "least_change_taken_as_resolved": "17%"}}}, "atoms_in_the_cell": {"Al": 34, "Hf": 5, "O": 61}, "density_g_per_cm3": 4.243, "youngs_modulus_gpa": 175.384, "mean_coordination": 4.846, "mean_bond_length_angstrom": 1.857, "formation_energy_ev_per_atom": -3.31, "static_dielectric_constant": 9.693, "refractive_index": 1.744, "tauc_gap_ev": 6.054, "bulk_modulus_gpa": 138.944, "shear_modulus_gpa": 67.998, "electronic_dielectric_constant": 2.988, "hse06_gap_between_levels_at_gamma_ev": 5.277, "failures": [], "structure_from_the_learned_potential": {"cubic_cell_side_angstrom": 10.304, "positions_angstrom": {"Al": [[3.894, 4.099, 4.827], [8.36, 3.491, 8.132], [6.535, 4.114, 3.611], [6.099, 1.951, 7.221], [10.263, 3.094, 1.409], [1.632, 9.611, 7.148], [1.871, 1.232, 1.341], [0.255, 9.341, 9.996], [5.472, 0.76, 9.961], [0.803, 2.0, 8.756], [4.143, 6.74, 3.162], [9.903, 7.492, 7.555], [6.415, 4.777, 6.6], [4.514, 0.005, 6.576], [7.078, 0.968, 4.241], [1.389, 2.355, 5.911], [10.005, 0.688, 3.602], [0.111, 5.928, 10.226], [3.723, 3.98, 8.001], [8.946, 7.91, 1.394], [8.252, 0.295, 8.729], [2.803, 5.865, 0.105], [7.65, 8.892, 6.317], [7.351, 6.395, 9.051], [2.405, 9.235, 4.001], [6.024, 6.406, 1.139], [5.356, 7.349, 6.236], [7.399, 6.924, 3.817], [7.863, 4.028, 0.631], [8.215, 0.708, 1.284], [1.338, 5.374, 3.037], [0.942, 4.603, 7.702], [10.134, 8.001, 4.429], [3.063, 9.043, 1.156]], "Hf": [[9.283, 3.754, 4.738], [2.421, 6.557, 5.799], [4.068, 1.37, 3.62], [4.355, 8.29, 8.843], [4.495, 3.66, 1.197]], "O": [[9.181, 9.578, 0.906], [3.259, 9.685, 7.735], [5.943, 7.022, 2.803], [9.286, 8.024, 5.963], [10.22, 1.877, 4.873], [7.168, 0.337, 10.177], [7.708, 1.853, 7.956], [7.779, 0.12, 5.572], [8.832, 7.734, 3.158], [0.81, 6.277, 6.969], [4.878, 3.381, 3.333], [0.646, 8.717, 8.313], [2.983, 5.328, 3.851], [2.812, 0.1, 2.571], [0.116, 7.601, 0.48], [8.53, 2.448, 1.059], [3.047, 7.633, 10.213], [1.749, 8.535, 5.694], [9.913, 0.654, 9.213], [4.185, 7.268, 4.886], [5.596, 4.83, 5.057], [5.783, 0.704, 3.076], [6.517, 4.551, 1.683], [4.259, 5.823, 1.495], [5.417, 3.569, 7.478], [5.743, 7.002, 9.74], [1.168, 1.022, 7.105], [8.16, 8.99, 8.037], [0.174, 4.033, 3.08], [6.835, 7.679, 5.246], [5.52, 2.372, 0.257], [1.74, 10.003, 0.392], [0.578, 9.478, 3.766], [7.541, 2.744, 4.164], [5.456, 1.386, 5.685], [0.415, 1.535, 2.266], [3.172, 2.363, 1.854], [3.826, 7.062, 7.368], [5.17, 0.888, 8.216], [9.516, 4.639, 0.719], [1.174, 2.455, 0.156], [3.542, 10.199, 5.009], [8.358, 0.497, 3.031], [5.631, 8.947, 6.986], [4.479, 9.719, 0.207], [3.018, 8.037, 2.697], [1.466, 5.462, 9.208], [7.75, 6.8, 0.711], [10.037, 3.42, 8.403], [9.134, 6.415, 8.74], [0.855, 6.595, 4.202], [0.576, 3.963, 6.0], [7.419, 4.49, 9.286], [6.484, 6.315, 7.38], [7.94, 5.239, 3.939], [8.039, 4.114, 6.52], [1.58, 5.571, 1.351], [3.32, 4.792, 6.431], [3.844, 4.525, 9.692], [2.884, 2.601, 4.945], [2.161, 3.126, 7.901]]}}, "structure_relaxed_by_dft": {"cubic_cell_side_angstrom": 10.293, "positions_angstrom": {"Al": [[3.891, 4.093, 4.823], [8.35, 3.486, 8.125], [6.531, 4.114, 3.608], [6.097, 1.944, 7.204], [10.26, 3.094, 1.408], [1.621, 9.598, 7.134], [1.876, 1.23, 1.338], [0.256, 9.326, 9.984], [5.469, 0.769, 9.956], [0.8, 1.992, 8.74], [4.139, 6.734, 3.157], [9.885, 7.48, 7.547], [6.408, 4.778, 6.595], [4.498, 0.01, 6.57], [7.074, 0.969, 4.241], [1.391, 2.354, 5.908], [9.998, 0.692, 3.601], [0.107, 5.913, 10.204], [3.722, 3.966, 7.986], [8.942, 7.901, 1.395], [8.244, 0.29, 8.72], [2.803, 5.857, 0.099], [7.636, 8.883, 6.317], [7.343, 6.387, 9.044], [2.405, 9.223, 3.995], [6.019, 6.401, 1.141], [5.339, 7.345, 6.228], [7.392, 6.926, 3.816], [7.847, 4.008, 0.634], [8.198, 0.699, 1.293], [1.34, 5.359, 3.029], [0.946, 4.6, 7.685], [10.125, 7.995, 4.423], [3.06, 9.025, 1.152]], "Hf": [[9.275, 3.755, 4.738], [2.413, 6.545, 5.784], [4.07, 1.369, 3.619], [4.355, 8.292, 8.831], [4.491, 3.664, 1.194]], "O": [[9.174, 9.566, 0.903], [3.244, 9.681, 7.729], [5.933, 7.015, 2.805], [9.271, 8.013, 5.955], [10.203, 1.879, 4.874], [7.159, 0.33, 10.168], [7.697, 1.849, 7.955], [7.76, 0.133, 5.588], [8.82, 7.74, 3.158], [0.8, 6.27, 6.955], [4.874, 3.38, 3.334], [0.643, 8.7, 8.303], [2.979, 5.32, 3.851], [2.813, 0.098, 2.57], [0.121, 7.583, 0.479], [8.519, 2.437, 1.071], [3.043, 7.623, 10.197], [1.743, 8.52, 5.684], [9.903, 0.651, 9.197], [4.175, 7.269, 4.877], [5.592, 4.835, 5.052], [5.784, 0.695, 3.064], [6.511, 4.55, 1.691], [4.256, 5.82, 1.491], [5.412, 3.561, 7.46], [5.732, 6.993, 9.734], [1.156, 1.015, 7.088], [8.143, 8.966, 8.038], [0.171, 4.026, 3.072], [6.823, 7.675, 5.247], [5.533, 2.385, 0.255], [1.742, 9.991, 0.388], [0.583, 9.473, 3.767], [7.534, 2.74, 4.153], [5.439, 1.388, 5.669], [0.424, 1.538, 2.269], [3.175, 2.359, 1.854], [3.808, 7.064, 7.357], [5.161, 0.889, 8.207], [9.502, 4.625, 0.707], [1.177, 2.448, 0.15], [3.531, 10.187, 5.008], [8.354, 0.487, 3.038], [5.621, 8.942, 6.986], [4.472, 9.713, 0.206], [3.007, 8.022, 2.69], [1.47, 5.46, 9.185], [7.742, 6.798, 0.709], [10.029, 3.415, 8.381], [9.124, 6.4, 8.729], [0.848, 6.584, 4.183], [0.592, 3.972, 5.979], [7.406, 4.483, 9.277], [6.467, 6.313, 7.378], [7.934, 5.241, 3.938], [8.031, 4.113, 6.514], [1.59, 5.534, 1.343], [3.315, 4.786, 6.427], [3.841, 4.516, 9.676], [2.886, 2.597, 4.943], [2.163, 3.107, 7.881]]}}, "run_times": ["melt and quench on the learned potential PET-MAD-S 1.6, 3 runs (100 atoms): 2,833 to 3,027 s each on 4 vCPUs (Intel Xeon).", "r²SCAN+rVV10 relaxation in VASP, 6 runs (100 atoms): 230 to 399 s each on 16 vCPUs (AMD EPYC, Intel Xeon).", "r²SCAN response to a field in VASP, 4 runs (100 atoms): 511 to 1,479 s each on 16 vCPUs (AMD EPYC, Intel Xeon).", "r²SCAN+rVV10 force constants in VASP, 4 runs (100 atoms): 363 to 513 s each on 16 vCPUs (AMD EPYC, Intel Xeon).", "r²SCAN+rVV10 elastic constants in VASP, 6 runs (100 atoms): 562 to 718 s each on 16 vCPUs (AMD EPYC, Intel Xeon).", "HSE06 levels in VASP, 4 runs (100 atoms): 101 to 160 s each on 16 vCPUs (AMD EPYC, Intel Xeon).", "r²SCAN optical spectrum in VASP, 4 runs (100 atoms): 309 to 583 s each on 16 vCPUs (AMD EPYC, Intel Xeon).", "melt and quench on the learned potential PET-MAD-S 1.6 (with VASP's single points, to correct its pressure), 3 runs (100 atoms): 6,148 to 6,723 s each on 4 vCPUs (AMD EPYC)."]}